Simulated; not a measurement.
{"formula": "HfFe6Ga6", "space_group": "Immm", "property": "magnetic moments under pressure", "method": {"name": "r²SCAN, from cells of slightly less and more volume with the shape and atoms relaxed, at 0 K", "program": "dft", "known_error": "In our tests of r²SCAN on three strongly magnetic metals, the net moment's fall with pressure was within 12% of the measured one in two of them, but three times too small in YFe₂, and in 29 crystals whose d ln m/d ln V was 1 or more, another meta-GGA found no magnetic order in half, and typically differed by a factor of two in the rest."}, "notes": ["The values leave out spin–orbit coupling.", "The remaining notes are on the crystal's structure and ground state.", "r²SCAN can give a metal moments that are too large, or that the real one lacks, and can choose the wrong order."], "structure": {"cell": {"a": 4.982, "b": 8.441, "c": 8.554}, "sites": [["Hf", "2a", 0, 0, 0], ["Fe", "4h", 0, 0.2584, 0.5], ["Fe", "8k", 0.25, 0.25, 0.25], ["Ga", "4g", 0, 0.3312, 0], ["Ga", "4i", 0, 0, 0.3424], ["Ga", "4j", 0.5, 0, 0.1792]], "relaxed_in": "r²SCAN", "starting_structure": "a calculated one from the Materials Project"}, "values": {"log_moment_slope_with_log_volume": 0.95, "hydrostatic_bulk_modulus_GPa": 135}, "ground_state": {"method": "r²SCAN", "program": "dft", "energy_above_hull_meV_per_atom": 0, "magnetic_order": "ferromagnetic"}, "notes_on_the_results": {"notes": ["With 2% less and more volume (steps of 0.02 in ln V), and the shape and atoms relaxed, in the same magnetic order, the pressure changes by +2.78 and −2.61 GPa, which is a bulk modulus of 135 GPa. Each 1% of volume changes a by 0.35%, b by 0.35% and c by 0.30%.", "The integral of the spin density's size, which is 1.33 μB per atom, changes by −2.07% when squeezed and by +1.73% when stretched, so d ln m/d ln V is 0.95. The net moment changes by −0.210 and +0.143 μB per formula unit."]}, "run_times": {"this_property": ["r²SCAN relaxation in a fixed cell, 6 runs (13 atoms, 500 k-points, spin-polarised): from 40 s (2 steps) to 53 s (4 steps) on 16 vCPUs (AMD EPYC), summing to 4.8 min."]}}